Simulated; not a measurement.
{"formula": "Pd6Cu2Ge", "space_group": "C2/m", "property": "relaxed structure and formation energy", "method": {"name": "r²SCAN", "program": "dft", "known_error": "On alloys and other crystals with few anions or none in our tests, it missed measured formation enthalpies by 0.05 eV per atom and volumes by 1.5% on average. Its competing phases and elements may have used any of our builds. Put on one zero, their energies agreed within 0.13 meV per atom in nine of ten, but about one magnetic run in fifty ended in another state."}, "notes": ["A learned potential took the relaxation's first steps, and DFT finished it. No distortion of lower symmetry was looked for, except any that an order of spins or orbitals brings, so the crystal may be unstable against one.", "The hull is built from a list of measured and predicted phases of these elements, in the same method. Most of those were relaxed by a learned potential and then loosely by DFT, which in a few left the potential's cell as it was.", "In our tests the cohesive energies of 22 transition metals missed by 0.4 eV per atom on average, and a compound carries its elements' errors in proportion.", "The states at the Fermi level are averaged over about 0.1 eV.", "A label such as Pd1 counts that element's sites, in the structure's order.", "The formation energy is relative to fcc Pd (ferromagnetic in r²SCAN, unlike the real metal; the moments lower that metal by about 10 meV per Pd atom), fcc Cu and diamond Ge.", "Our list of phases has no other structure of this formula, so none was compared."], "values": {"formation_energy_eV_per_atom": -0.221, "energy_above_hull_meV_per_atom": 38, "cohesive_energy_eV_per_atom": 4.25, "band_gap_eV": 0.0, "states_at_fermi_level_per_eV_per_atom": 0.39, "unenhanced_sommerfeld_coefficient_mJ_per_K2_per_mol_of_atoms": 0.93, "density_g_per_cm3": 10.92, "volume_Å3_per_atom": 14.16, "magnetic_order": "none", "dimensions_of_bonding": 3, "is_polar": false, "nearest_neighbours_Å": {"Pd–Ge": 2.49, "Pd–Cu": 2.56}, "neighbours": {"Pd1": "1 Ge at 2.49 Å, 3 Cu (1 at 2.61 and 2 at 2.62 Å) and 8 Pd at 2.69 to 2.94 Å [cuboctahedron]", "Pd2": "3 Cu (1 at 2.56 and 2 at 2.72 Å) and 9 Pd at 2.65 to 2.86 Å [cuboctahedron]", "Pd3": "3 Ge (2 at 2.55 and 1 at 2.82 Å), 4 Cu (1 at 2.60, 2 at 2.76 and 1 at 2.79 Å) and 5 Pd (1 at 2.78, 2 at 2.80 and 2 at 2.81 Å)", "Cu": "10 Pd at 2.56 to 2.79 Å and 2 Ge at 2.95 Å [cuboctahedron]", "Ge": "8 Pd (2 at 2.49, 4 at 2.55 and 2 at 2.82 Å) and 4 Cu at 2.95 Å [distorted cuboctahedron]"}, "shortest_distances_of_other_pairs_Å": {"Cu–Cu": 3.99, "Ge–Ge": 3.99}, "lowest_mixture_of_other_formulas": [{"formula": "Pd5Ge", "space_group": "C2/m", "share_of_atoms": 0.5, "formation_energy_eV_per_atom": -0.31, "structure_is_from": "the Materials Project"}, {"formula": "Pd6Cu5Ge", "space_group": "Cmmm", "share_of_atoms": 0.333, "formation_energy_eV_per_atom": -0.249, "structure_is_from": "OQMD"}, {"formula": "PdCu", "space_group": "Pm-3m", "share_of_atoms": 0.167, "formation_energy_eV_per_atom": -0.124, "structure_is_from": "the Materials Project"}], "energy_above_that_mixture_meV_per_atom": 38}, "structure": {"cell": {"a": 8.252, "b": 3.986, "c": 7.913, "beta": 101.67}, "sites": [["Pd", "4i", 0.0098, 0, 0.3166], ["Pd", "4i", 0.3376, 0, 0.4446], ["Pd", "4i", 0.3481, 0, 0.0959], ["Cu", "4i", 0.3133, 0, 0.7623], ["Ge", "2a", 0, 0, 0]], "relaxed_in": "r²SCAN", "before_relaxation": {"source": "a calculated one from the Alexandria database", "space_group": "C2/m", "cell": {"a": 8.33, "b": 4.037, "c": 8.007, "beta": 101.5}, "sites": [["Pd", "4i", 0.0091, 0, 0.3171], ["Pd", "4i", 0.3372, 0, 0.4444], ["Pd", "4i", 0.348, 0, 0.0962], ["Cu", "4i", 0.314, 0, 0.7624], ["Ge", "2a", 0, 0, 0]]}}, "notes_on_the_results": {"notes": ["The relaxed crystal is itself among the listed phases, one from Alexandria.", "No lower state came from starting with parallel or opposed spins."]}, "run_times": {"relaxation_and_ground_state": ["The learned potential PET-MAD, first guess at the structure, which DFT may not use (9 atoms): 16 s on 4 vCPUs (AMD EPYC).", "r²SCAN single point, 5 runs (9 atoms): from 12 s (300 k-points, light settings) to 21 s (72 k-points, spin-polarised) on 4 vCPUs (Intel Xeon), summing to 76 s.", "r²SCAN single point, 9 runs: from 7 s (9 atoms, 288 k-points, spin-polarised, light settings) to 29 s (18 atoms, 150 k-points, spin-polarised, light settings) on 16 vCPUs, summing to 2.4 min.", "r²SCAN relaxation (9 atoms, 300 k-points, 5 steps): 9 s on 16 vCPUs (AMD EPYC).", "r²SCAN single point with band energies (9 atoms, 384 k-points, bands at 451 k-points): 20 s on 16 vCPUs (AMD EPYC).", "Together these used 52 vCPU-minutes."]}}